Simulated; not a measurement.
{"formula": "TaVBr6", "space_group": "P-31m", "property": "a calculation that gave no result", "of": {"calculation": "magnetocrystalline anisotropy", "settings": {"functional": "r2SCAN", "self-consistent": false}}, "method": {"name": "magnetocrystalline anisotropy, for the crystal as relaxed in r²SCAN+U+rVV10 (U = 1 eV on V)", "program": "dft"}, "notes": ["The remaining notes are on the crystal's structure and ground state.", "The magnetic orders were compared without spin–orbit coupling, which is strong on Ta, and can change which is lowest.", "r²SCAN+U+rVV10 can choose the wrong magnetic order, or give one to a crystal that really has none."], "caution": "The crystal's structure or ground state is in some doubt; see the notes after the results.", "structure": {"cell": {"a": 6.595, "c": 6.094}, "sites": [["Ta", "1a", 0, 0, 0], ["V", "1b", 0, 0, 0.5], ["Br", "6k", 0.318, 0, 0.2429]], "relaxed_in": "r²SCAN+U+rVV10 (U = 1 eV on V)", "starting_structure": "a calculated one, made by putting other elements into a structure from the Materials Project or the Crystallography Open Database and relaxing it with the learned potential PET-OMat"}, "ground_state": {"method": "r²SCAN+U+rVV10", "program": "dft", "energy_above_hull_meV_per_atom": 39, "magnetic_order": "antiferromagnetic", "kind_of_order_is_decided_in_this_method": false}, "notes_on_the_results": {"notes": ["The anisotropy is not settled, since spin–orbit coupling cants the spins or mixes the levels too strongly for second variation to hold. Second variation gives K = 0.355 MJ/m³, which isn't given as a value. Spin–orbit coupling is added to the collinear state by second variation. In r²SCAN the spin moments within atomic spheres are Ta ±0.41, V ±2.33 μB. This calculation leaves out the U, so its moments and gap differ from the ground state's. The magnetic atoms are taken to be those of V. Without spin–orbit coupling, and on a rough k-mesh, the gap is about 0.3 eV. The finest k-mesh has 256 points, with 246 empty bands and a smearing of 0.05 eV.", "The remaining notes are on the crystal's structure and ground state.", "The magnetic order is undecided, since the lowest states are too close to rank with confidence.", "The crystal has moments on Ta, which has no U, and in our tests on such compounds the gap in r²SCAN+U+rVV10 was typically a third of HSE06's."]}, "run_times": {"this_calculation": ["r²SCAN single point with force-theorem magnetic anisotropy, 2 runs (16 atoms, 32 k-points, spin-polarised): 1.8 min (256-point k-mesh for the non-self-consistent bands) and 3.1 min on 16 vCPUs.", "pymatgen, Ewald sums of magnetic dipoles: 1 s on 4 vCPUs (AMD EPYC).", "Together these used 78 vCPU-minutes."]}}